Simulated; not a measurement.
{"formula": "TlSr3NiO6", "space_group": "C2/c", "property": "effective masses", "method": {"name": "r²SCAN+U without spin–orbit coupling or phonons, as the bare bands' conductivity masses, averaged over each edge's carriers at 300 K", "program": "The DFT code and BoltzTraP2 26.3.1"}, "notes": ["A carrier's mass is the harmonic mean over directions.", "The distance to the next band is the least at one k-point, among the states within 0.1 eV of the edge.", "A density-of-states mass is that of one band with both spins which would hold as many carriers.", "The moments are held in their order, which a real crystal may have lost at 300 K. Another order, even of nearly the same energy, can halve or double a heavy mass.", "These masses can depend strongly on the U, and with the same U two codes differed by a quarter in one of our tests. Real carriers in such a crystal may hop as small polarons, which are left out.", "Coordinates of k are in the reciprocal axes of the conventional cell.", "The remaining notes are on the crystal's structure and ground state.", "In our tests on oxides, the gap in r²SCAN with a U missed measured ones by 0.5 eV on average, and was about as often too wide as too narrow.", "r²SCAN+U can choose the wrong magnetic order, or give one to a crystal that really has none."], "caution": "Some of these results are doubtful; see the notes after them.", "structure": {"cell": {"a": 9.212, "b": 9.59, "c": 6.923, "beta": 90.88}, "sites": [["Tl", "4e", 0, 0.7441, 0.25], ["Sr", "4e", 0, 0.1185, 0.25], ["Sr", "8f", 0.185, 0.4332, 0.3799], ["Ni", "4c", 0.25, 0.25, 0], ["O", "8f", 0.073, 0.348, 0.0546], ["O", "8f", 0.1315, 0.0901, 0.9203], ["O", "8f", 0.2271, 0.3224, 0.7059]], "relaxed_in": "r²SCAN+U (U = 2.4 eV on Ni)", "starting_structure": "a guess, made by putting other elements into another crystal's structure, and relaxing or resizing it with learned potentials"}, "values": {"electron_mass_mₑ": 4.2, "electron_masses_by_direction_mₑ": {"at 3° from a": 2.8, "along b": 2.9, "at 3° from the normal to the ab plane": 43}, "electron_density_of_states_mass_mₑ": 3.6, "effective_density_of_conduction_states_at_300_K_per_cm3": 1.7e+20, "conduction_bottom_at": "Γ", "distance_to_the_next_conduction_band_of_its_spin_eV": 0.0, "distance_to_the_conduction_bottom_of_the_other_spin_eV": 0.86, "hole_mass_mₑ": 4.0, "hole_masses_by_direction_mₑ": {"at 4° from c": 2.0, "along b": 6.8, "at 4° from the normal to the bc plane": 9.1}, "hole_density_of_states_mass_mₑ": 4.3, "effective_density_of_valence_states_at_300_K_per_cm3": 2.2e+20, "valence_top_at": "near k = (0.89, 0, −0.47)", "distance_to_the_next_valence_band_of_its_spin_eV": 0.0, "distance_to_the_valence_top_of_the_other_spin_eV": 0.48}, "ground_state": {"method": "r²SCAN+U", "program": "dft", "energy_above_hull_meV_per_atom": 0, "magnetic_order": "ferromagnetic", "kind_of_order_is_decided_in_this_method": false}, "notes_on_the_results": {"notes": ["The gap of these bands, 0.92 eV, is well under HSE06's, 2.36, but HSE06 can overstate the gaps of such compounds, so either may be the nearer.", "The remaining notes are on the crystal's structure and ground state.", "The magnetic order is undecided, since the lowest states are too close to rank with confidence.", "The gap depends on the order: in r²SCAN+U and on the same k-points, another state, with opposed spins and no net moment, has a gap that is 0.08 eV wider."], "on_the_method": {"known_error": "We have no test on magnets or on bands as narrow as its electrons' and holes', whose masses depend strongly on the functional and the U, and whose real carriers often hop as small polarons."}}, "run_times": {"this_property": ["r²SCAN+U single point with band energies, 6 runs (22 atoms, 128 k-points, spin-polarised): from 39 s (bands at 1 k-point) to 1.7 min (bands at 320 k-points) on 16 vCPUs (Intel Xeon), summing to 6.7 min.", "BoltzTraP2, band interpolation and Boltzmann transport (22 atoms, 5 bands, 384 irreducible k-points): 6 s on 4 vCPUs (AMD EPYC).", "Together these used 1.8 vCPU-hours."]}}